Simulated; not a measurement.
{"formula": "KLiLaTe4", "space_group": "P4/nmm", "property": "relaxed structure and formation energy", "method": {"name": "r²SCAN+rVV10", "program": "dft"}, "notes": ["The values with spin–orbit coupling rest on a further run, with no atom moved. All the others leave it out.", "The hull is built from a list of measured and predicted phases of these elements, in the same method. Most of those were relaxed by a learned potential and then loosely by DFT, which in a few left the potential's cell as it was.", "The states at the Fermi level are averaged over about 0.1 eV.", "A label such as Te1 counts that element's sites, in the structure's order.", "Our list of phases has no other structure of this formula, so none was compared."], "structure": {"origin_choice": 2, "cell": {"a": 4.466, "c": 21.808}, "sites": [["K", "2c", 0.25, 0.25, 0.1443], ["Li", "2a", 0.75, 0.25, 0], ["La", "2c", 0.25, 0.25, 0.5973], ["Te", "2c", 0.25, 0.25, 0.4441], ["Te", "2c", 0.25, 0.25, 0.9236], ["Te", "4f", 0.75, 0.25, 0.2836]], "relaxed_in": "r²SCAN+rVV10", "before_relaxation": {"source": "a calculated one, made by putting other elements into a structure from the Materials Project or the Crystallography Open Database and relaxing it with the learned potential PET-OMat", "space_group": "P4/nmm", "origin_choice": 2, "cell": {"a": 4.506, "c": 22.28}, "sites": [["K", "2c", 0.25, 0.25, 0.1457], ["Li", "2a", 0.75, 0.25, 0], ["La", "2c", 0.25, 0.25, 0.5964], ["Te", "2c", 0.25, 0.25, 0.4453], ["Te", "2c", 0.25, 0.25, 0.926], ["Te", "4f", 0.75, 0.25, 0.2895]]}}, "values": {"formation_energy_eV_per_atom": -1.259, "energy_above_hull_meV_per_atom": 14, "cohesive_energy_eV_per_atom": 3.66, "band_gap_eV": 0.0, "states_at_fermi_level_per_eV_per_atom": 0.29, "unenhanced_sommerfeld_coefficient_mJ_per_K2_per_mol_of_atoms": 0.67, "density_g_per_cm3": 5.31, "volume_Å3_per_atom": 31.06, "magnetic_order": "none", "formation_energy_with_spin_orbit_eV_per_atom": -1.258, "band_gap_with_spin_orbit_eV": 0.0, "states_at_fermi_level_with_spin_orbit_per_eV_per_atom": 0.27, "dimensions_of_bonding": 3, "is_polar": false, "nearest_neighbours_Å": {"Li–Te": 2.79, "Te–Te": 3.16, "La–Te": 3.28, "K–Te": 3.49}, "neighbours": {"K": "8 Te (4 at 3.49 and 4 at 3.77 Å)", "Li": "4 Te at 2.79 Å [LiTe₄ tetrahedron]", "La": "9 Te (4 at 3.28, 1 at 3.34 and 4 at 3.43 Å)", "Te1": "5 La (4 at 3.28 and 1 at 3.34 Å)", "Te2": "4 Li at 2.79 Å and 4 K at 3.49 Å", "Te3": "4 Te at 3.16 Å, 2 La at 3.43 Å and 2 K at 3.77 Å"}, "shortest_distances_of_other_pairs_Å": {"Li–Li": 3.16, "K–Li": 3.86}, "lowest_mixture_of_other_formulas": [{"formula": "KLa3Te8", "space_group": "P2_1/c", "share_of_atoms": 0.514, "formation_energy_eV_per_atom": -1.433, "structure_is_by_analogy": true}, {"formula": "K2Te3", "space_group": "Pnma", "share_of_atoms": 0.214, "formation_energy_eV_per_atom": -0.858, "structure_is_from": "the Materials Project"}, {"formula": "Li2Te", "space_group": "Fm-3m", "share_of_atoms": 0.214, "formation_energy_eV_per_atom": -1.178, "structure_is_from": "the Materials Project"}, {"formula": "KLaTe2", "space_group": "R-3m", "share_of_atoms": 0.057, "formation_energy_eV_per_atom": -1.745, "structure_is_from": "the Materials Project"}], "energy_above_that_mixture_meV_per_atom": 14}, "notes_on_the_results": {"notes": ["DFT reaches this structure both by itself and after a learned potential has taken the relaxation's first steps. No distortion of lower symmetry was looked for, except any that an order of spins or orbitals brings, so the crystal may be unstable against one.", "Through its 4 Te, Li shares edges with 4 Li, and corners with 4 Li (Li–Te–Li 107°). Through its 9 Te, La shares faces with 4 La, edges with 4 La, and corners with 4 La. That count leaves out K.", "The formation energy is relative to bcc K, bcc Li, double hcp La and trigonal Te.", "No lower state came from starting with parallel spins."], "on_the_method": {"known_error": "On compounds with a large volume per atom in our tests, it missed measured formation enthalpies by 0.06 eV per atom and volumes by 1.7% on average. Its competing phases and elements may have used any of our builds. Put on one zero, their energies agreed within 0.13 meV per atom in nine of ten, but about one magnetic run in fifty ended in another state."}}, "run_times": {"relaxation_and_ground_state": ["The learned potential PET-MAD, first guess at the structure, which DFT may not use (14 atoms): 10 s on 4 vCPUs (AMD EPYC).", "r²SCAN+rVV10 single point, 3 runs (14 atoms): from 14 s (25 k-points, spin-polarised) to 20 s (72 k-points, light settings) on 4 vCPUs, summing to 53 s.", "r²SCAN+rVV10 single point, 3 runs (14 atoms): from 11 s to 23 s (both of those: 72 k-points, spin-polarised, light settings) on 16 vCPUs (Intel Xeon), summing to 52 s.", "r²SCAN+rVV10 relaxation, 4 runs (14 atoms, 5 steps): from 16 s (36 k-points, spin-polarised) to 23 s (256 k-points) on 16 vCPUs (Intel Xeon), summing to 73 s.", "r²SCAN+rVV10 single point with band energies (14 atoms, 98 k-points, bands at 75 k-points): 16 s on 16 vCPUs (Intel Xeon).", "r²SCAN+rVV10 single point with density of states (14 atoms, 50 k-points, 400-point k-mesh for the density of states): 20 s on 16 vCPUs (Intel Xeon).", "r²SCAN+rVV10+SOC single point with density of states (14 atoms, 50 k-points, 400-point k-mesh for the density of states): 36 s on 16 vCPUs (Intel Xeon).", "Together these used 57 vCPU-minutes."]}}